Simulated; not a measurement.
{"film": "amorphous In–Ga oxide (In:Ga = 1:2)", "defect": "an added O₂ molecule", "series": "O₂ molecules in amorphous In–Ga oxide (In:Ga = 1:2), from site to site", "method": "Plane-wave PAW DFT in our DFT code, at the one k-point (¼, ¼, ¼) and at the film's own fixed lattice. r²SCAN found the structures, with the middle of a smooth cutoff at 330 eV in the searches and then at 540 eV. HSE06, DD-PBE0 and HISS are single points at those structures, at 510 eV. DD-PBE0 has 1/ε∞ = 0.284 of exact exchange, by the film's calculated ε∞, and HISS is a double range-separated hybrid. An even number of electrons was relaxed without spin, and then tested for a lower magnetic state in r²SCAN, but not in the hybrids. \"HSE06, relaxed\" is no single point, but has each structure converged again in HSE06. At each charge DFT relaxed starting structures about the site. Where a first round of those gave a form of the wanted sort, with an even number of electrons, a learned potential proposed more. The lowest form of that sort was taken, which needn't be the lowest in the cell. Where hops were searched, it then settled, step by step, into any lower minimum that it reaches with its charge kept, either over less than 0.2 eV or, if that minimum is no hop away, by a way no higher than its lowest hop. The film wasn't annealed about it. The two added O stay bonded: as a molecule at 0, a superoxide at −1 and a peroxide at −2. Unlike other even forms, the molecule was relaxed with spin, as a triplet, and has to keep at least 1.4 of its spin of 2 on its own atoms. Two separate added O may lie lower, and so may the charge −4, as two oxide ions. The first starts lay within about 3.5 Å of the chosen O, and were followed wherever they relaxed to. No dispersion correction was added, which would lower a molecule's energy in the film. Its turning and rattling are treated as harmonic vibrations, which is crude in a wide void. A formation energy has the Fermi level at the same method's conduction edge, counts O from ½O₂ at rest, and has Kumagai and Oba's correction for a charge's images. A level (q/q′) is the Fermi level at which those charges' lowest forms tie. Unless they say otherwise, levels are counted from the same method's conduction edge in the perfect cell, with its atoms at rest, so a positive one is in the band. The valence edge is that cell's highest filled level, and a level under it means that the holes would rather be in the band. Two charges' forms may lie at different places, and what is calculated from both then includes the energy of that move. The edges are from a 2×2×2 mesh through Γ. Electrons that spread over more than a quarter of the atoms are the band's, and give no value. Atoms' charges and spins, lengths and harmonic wavenumbers are r²SCAN's, the last with all but the defect's own atoms held. A free energy adds the ideal gases, those atoms' modes and an O₂'s spin states, less the chosen O's three modes for each O of the film that those atoms include or replace, and no other change in the film's vibrations or edges. To see whether the glass itself had relaxed, each of r²SCAN's forms was undone and relaxed, which can miss a gain. A form one hop away wasn't, and may include one. It's the end of a hop that was recorded, and others may end lower. In, Ga and Zn count as bonded to O, F or N within 2.65, 2.35 and 2.5 Å, and to Cl within 0.35 more. Two anions are bonded within 2.1 Å, or 2.3 with Cl. A metal's count of O leaves out an added O₂. Its bond to O is broken or made if it passes that length by 0.15 Å on both sides. Coordinates are in Å from the middle of the defect's anions, or from the O that has most of a lone hole, as are a form's distances to the chosen site and to other forms. The film's change leaves out any atom that is added or taken out, with its bonds.", "film's_making": "The film is modelled by 8 cubic, periodic and stoichiometric cells of 180 atoms, with no surface and no hydrogen of their own. A learned potential cooled each from a melt, at 10 K/ps from 1,900 to 700 K, at no pressure. r²SCAN relaxed the cells to zero pressure, though a cube keeps a shear stress of about 1 GPa, and aged them: it put a vacancy (neutral, and +2) or a proton at each O, or a hydride beside each metal atom, relaxed, undid that and relaxed again, and kept any form that was over 0.04 eV lower with no O–O or metal–metal bond. A wider search can still find lower ones. A sputtered or ALD film isn't made so, and its structure may differ.", "known_errors": "At 30 sites of ten such defects in three compositions, r²SCAN's search was repeated with up to twice the starts and other random shakes. Of their 55 forms, 51 kept their energy within 0.05 eV. The other four differed by 0.3 to 0.5 eV (20 to 35% of r²SCAN's mean gap), two each way, so a search can miss a lower form. In cells four times as large, relaxed again in r²SCAN at the lower cutoff and with no new search, 55 formation energies moved by 0.13 eV, and 39 levels by 0.12 (root mean squares; both about 9% of that gap). Those of charged added O, of two holes and of two trapped electrons moved by up to 0.5. At the same structures, 16 r²SCAN levels differed in VASP by 0.04 eV, and 47 formation energies by 0.08 (root mean squares; 3 and 6% of that gap). From each method's conduction edge, 27 two-electron levels of added O, and of N, F or Cl in an O's place, lay on average 0.60 eV higher in r²SCAN than in the RPA with G₀W₀'s edge, and 0.42 higher in HSE06 (20 and 14% of G₀W₀'s gap). DD-PBE0's and HISS's differed from the RPA's by 2 and 4% of it (root mean squares).", "lab_check": "No energy or level of this defect in an amorphous film was compared with a measurement, so those and their trends with composition are unchecked. We found no sound measured energy of a peroxide of In, Ga or Zn. In crystals, the enthalpies of making Li₂O₂, SrO₂ and BaO₂ from their metals' oxides and O₂ were compared with measured ones, at 298 K and with r²SCAN's harmonic modes. HSE06's were too high by 0.29 eV for each added O (a root mean square; 49% of their size), which misses our bar of 0.2 eV, DD-PBE0's by 49%, HISS's by 41% and r²SCAN's by 27%. HSE06's changes between metals were off by 17% of the measured changes, within our bar of 50%. HSE06's gap of amorphous InGaZnO₄ is 21% under measured ones, and DD-PBE0's and HISS's are 8 to 9% over.", "cell": {"atoms": "In24 Ga48 O108", "side_Å": 13.1, "film's_density_g/cm³": 5.82}, "site": "cell 4, site 116, an O that was chosen beside its cell's widest void", "cell's_gap_eV": {"r²SCAN": 1.86, "HSE06": 2.96, "DD-PBE0": 4.0, "HISS": 3.95, "HSE06, relaxed": 3.01}, "calculated_static_permittivity_in_the_correction": 12.8, "charges": [{"charge": "0", "starting_structures": "28, of which 1 shared their charge with a band, or had another spin on the molecule", "it_is": "a triplet O₂ molecule", "bonds": ["O–O at 1.205 Å"], "its_anions": [{"atom": "O", "its_metals_(and_how_many_O_each_has)": "none", "Bader_charge_e": -0.03, "spin": 0.94}, {"atom": "O", "its_metals_(and_how_many_O_each_has)": "none", "Bader_charge_e": -0.07, "spin": 0.91}], "from_the_chosen_site_Å": 2.24, "film's_change": {"furthest_move": "O by 0.35 Å"}, "its_own_atoms'_wavenumbers_cm⁻¹": [1577, 237, 207, 171, 152, 61], "formation_energy_eV": {"r²SCAN": 0.8, "HSE06": 1.2, "DD-PBE0": 1.17, "HISS": 1.1, "HSE06, relaxed": 1.19}, "to_add_for_a_free_energy_eV": {"against": "0.2 bar of O₂", "100 °C": 0.63, "250 °C": 0.87}}, {"charge": "−1", "starting_structures": "14", "it_is": "a superoxide ion", "bonds": ["O–O at 1.317 Å"], "its_anions": [{"atom": "O", "its_metals_(and_how_many_O_each_has)": "In at 2.49 Å (5 O)", "Bader_charge_e": -0.35, "spin": 0.51}, {"atom": "O", "its_metals_(and_how_many_O_each_has)": "Ga at 2.02 Å (4 O)", "Bader_charge_e": -0.43, "spin": 0.42}], "from_the_chosen_site_Å": 2.06, "film's_change": {"furthest_move": "O by 0.60 Å", "move_over_0.5_Å": "1 O", "bonds_broken": "1 Ga–O", "bonds_made": "1 In–O"}, "its_own_atoms'_wavenumbers_cm⁻¹": [1195, 477, 308, 224, 208, 137], "highest_filled_Kohn–Sham_level,_where_it's_over_the_valence_edge_and_lies_at_the_defect,_from_the_conduction_edge_eV": {"r²SCAN": -0.88, "HSE06": -2.06, "DD-PBE0": -3.12, "HISS": -3.16, "HSE06, relaxed": -1.93}, "formation_energy_eV": {"r²SCAN": 0.48, "HSE06": 0.7, "DD-PBE0": 0.23, "HISS": 0.13, "HSE06, relaxed": 0.65}, "of_which_the_images'_correction_in_r²SCAN_eV": 0.1, "to_add_for_a_free_energy_eV": {"against": "0.2 bar of O₂", "100 °C": 0.71}}, {"charge": "−2", "starting_structures": "40", "it_is": "a peroxide ion", "bonds": ["O–O at 1.496 Å"], "its_anions": [{"atom": "O", "its_metals_(and_how_many_O_each_has)": "Ga at 1.90 Å (3 O), In at 2.22 Å (5 O), In at 2.39 Å (5 O)", "Bader_charge_e": -0.77}, {"atom": "O", "its_metals_(and_how_many_O_each_has)": "In at 2.18 Å (5 O), In at 2.25 Å (5 O)", "Bader_charge_e": -0.69}], "from_the_chosen_site_Å": 3.82, "film's_change": {"furthest_move": "O by 2.03 Å", "move_over_0.5_Å": "6 O and 1 Ga", "bonds_broken": "1 In–O and 4 Ga–O", "bonds_made": "1 In–O and 4 Ga–O"}, "atoms_within_3.5_Å_xyz": "O -0.32 0.60 -0.31; O 0.32 -0.60 0.31; In -1.87 -0.51 0.84; Ga 0.11 0.64 -2.16; In 2.09 -0.06 1.46; O 2.13 1.55 0.15; O -1.47 1.12 2.12; In 0.50 2.79 0.17; O 1.77 -0.12 -2.30; O -1.80 -2.42 -0.04; O -1.45 0.12 -2.87; O 0.15 2.47 -2.08; O 1.27 -3.14 -0.09; O -3.32 0.89 -0.17; In 2.22 -2.09 -1.66; Ga 3.17 0.80 -1.25", "its_own_atoms'_wavenumbers_cm⁻¹": [892, 529, 448, 372, 265, 206], "highest_filled_Kohn–Sham_level,_where_it's_over_the_valence_edge_and_lies_at_the_defect,_from_the_conduction_edge_eV": {"r²SCAN": -1.27, "HSE06": -2.39, "DD-PBE0": -3.44, "HISS": -3.42, "HSE06, relaxed": -2.3}, "formation_energy_eV": {"r²SCAN": 0.17, "HSE06": 0.33, "DD-PBE0": -0.54, "HISS": -0.52, "HSE06, relaxed": 0.25}, "of_which_the_images'_correction_in_r²SCAN_eV": 0.43, "to_add_for_a_free_energy_eV": {"against": "0.2 bar of O₂"}}], "between_the_charges'_forms_in_r²SCAN_Å": {"0 and −1": 0.3, "0 and −2": 5.0, "−1 and −2": 4.7}, "levels_from_the_conduction_edge_eV": {"(0/−2)": {"r²SCAN": -0.31, "HSE06": -0.43, "DD-PBE0": -0.86, "HISS": -0.81, "HSE06, relaxed": -0.47}, "(0/−1)": {"r²SCAN": -0.31, "HSE06": -0.51, "DD-PBE0": -0.94, "HISS": -0.97, "HSE06, relaxed": -0.54}, "(−1/−2)": {"r²SCAN": -0.31, "HSE06": -0.36, "DD-PBE0": -0.77, "HISS": -0.65, "HSE06, relaxed": -0.4}}, "correlation_energy_U,_the_second_electron's_level_less_the_first's_eV": {"r²SCAN": 0.0, "HSE06": 0.14, "DD-PBE0": 0.17, "HISS": 0.32, "HSE06, relaxed": 0.14}, "stablest_of_these_charges_at_the_conduction_edge,_before_any_hop": {"r²SCAN": "−2", "HSE06": "−2", "DD-PBE0": "−2", "HISS": "−2", "HSE06, relaxed": "−2"}, "those_methods_agree_on_it": true, "notes": ["At charge −2, the film doesn't go back once the defect is undone, but in r²SCAN stays 0.12 eV over where it began."], "note_on_the_runs": "A run of rough relaxations has up to four, with the time of all and the steps of the longest.", "run_times": ["rough r²SCAN relaxations of a search, in our DFT code, 7 runs (182 atoms): 781 to 1,893 s each on 8 vCPUs (AMD EPYC, Intel Xeon).", "rough r²SCAN relaxations of a search, in our DFT code, 29 runs (180 to 182 atoms): 96 to 3,239 s each on 4 vCPUs (AMD EPYC, Intel Xeon).", "relaxations with a learned potential, and not DFT, 2 runs (182 atoms): 7 to 10 s each on one shared H100.", "r²SCAN relaxation and single point, in our DFT code (182 atoms): 786 s on 16 vCPUs (AMD EPYC).", "single points in HSE06, DD-PBE0, HISS, with the search for lower states, in our DFT code, 3 runs (182 atoms): 44 to 263 s each on one H100.", "HSE06 relaxation and single point, in our DFT code, 3 runs (182 atoms): 24 to 75 s each on one H100.", "r²SCAN force constants by finite differences, in our DFT code, 4 runs (180 to 182 atoms): 229 to 2,294 s each on 8 vCPUs (AMD EPYC, Intel Xeon).", "r²SCAN relaxation and single point, in our DFT code, 3 runs (180 to 182 atoms): 193 to 457 s each on 8 vCPUs (AMD EPYC, Intel Xeon).", "the molecule O₂ in each method, in our DFT code (2 atoms): 44 s on one H200.", "rough r²SCAN relaxations of a search, in our DFT code (180 atoms): 8 s on one H200.", "r²SCAN relaxation and single point, in our DFT code (180 atoms): 12 s on one H200.", "single points in HSE06, DD-PBE0, HISS, with the search for lower states, in our DFT code (180 atoms): 38 s on one H200.", "HSE06 relaxation and single point, in our DFT code (180 atoms): 19 s on one H200.", "single points in r²SCAN, HSE06, DD-PBE0, HISS, with the search for lower states, in our DFT code (180 atoms): 125 s on one H200.", "single points in HSE06, with the search for lower states, in our DFT code (180 atoms): 38 s on one H200."]}